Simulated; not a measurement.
{"formula": "Cu2SnSiAs4", "space_group": "I-4", "property": "Mössbauer parameters", "of": {"nucleus": "119Sn"}, "method": {"name": "r²SCAN", "program": "dft", "known_error": "In our tests its isomer shifts missed 27 measured ones by 0.12 mm/s on average, and its splittings were typically a quarter off, and too large for tin(II)."}, "notes": ["The parameters are for atoms at rest. Velocities are for the γ ray of 23.87 keV. The splitting has the sign of eQVzz, for the excited level's tabulated quadrupole moment Q of −132 mb (Stone, IAEA, INDC(NDS)-0833, 2021).", "The isomer shift is against CaSnO₃ or SnO₂, from the density at the nucleus by a straight line that is fitted to the measured shifts of 27 sites. How well it ranks similar crystals hasn't been tested.", "Spin–orbit coupling is left out, which can move the gradients at and beside Sn. In our tests it moved some heavy elements' by next to nothing, and Bi's in Bi₂Se₃ by over half."], "structure": {"cell": {"a": 5.628, "c": 11.114}, "sites": [["Cu", "2a", 0, 0, 0], ["Cu", "2c", 0, 0.5, 0.25], ["Sn", "2b", 0, 0, 0.5], ["Si", "2d", 0, 0.5, 0.75], ["As", "8g", 0.2274, 0.2284, 0.1349]], "relaxed_in": "r²SCAN", "starting_structure": "a calculated one from the Open Quantum Materials Database"}, "values": {"sites": {"Sn": {"isomer_shift_mm_per_s": 2.03, "quadrupole_splitting_mm_per_s": 0.12, "Vzz_1e21_V_per_m2": -1.43, "asymmetry": 0, "Vzz_axis": "along c"}}}, "ground_state": {"method": "r²SCAN", "program": "dft", "energy_above_hull_meV_per_atom": 46, "magnetic_order": "none"}, "notes_on_the_results": {"notes": ["By Löwdin's projections, Sn's valence shell holds 1.37 s and 2.22 p electrons, of which the p orbital along the axis of Vzz holds 0.76 electrons, and the two across it 0.73 each on average. These counts move charge from anions to cations, so they compare only between sites with like neighbours, and to about 0.03 electron. In our tests an imbalance of under 0.2 electron followed the gradient poorly. In a few test crystals an s electron was worth about +3.6 mm/s of shift, and a p electron −0.4."]}, "run_times": {"this_property": ["r²SCAN single point with electric field gradients, 2 runs (8 atoms): 18 s (1,024 k-points) and 33 s (2,304 k-points) on 16 vCPUs (AMD EPYC).", "r²SCAN single point (8 atoms, 600 k-points): 36 s on 4 vCPUs (AMD EPYC).", "Together these used 16 vCPU-minutes."]}}